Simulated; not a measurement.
{"formula": "Bi2SbS4I", "space_group": "C2/m", "property": "relaxed structure and formation energy", "method": {"name": "r²SCAN+rVV10", "program": "dft", "known_error": "On layered crystals in our tests, it missed measured formation enthalpies by 0.08 eV per atom and volumes by 1.9% on average. Its competing phases and elements may have used any of our builds. Put on one zero, their energies agreed within 0.13 meV per atom in nine of ten, but about one magnetic run in fifty ended in another state."}, "notes": ["The values with spin–orbit coupling rest on a further run, with no atom moved. All the others leave it out. In our tests on four compounds of Pb, formation energies lay 0.12 eV per atom below measured enthalpies on average without the coupling, and 0.03 below with it.", "The hull is built from a list of measured and predicted phases of these elements, in the same method. Most of those were relaxed by a learned potential and then loosely by DFT, which in a few left the potential's cell as it was.", "Without spin–orbit coupling, which lowers free atoms of Tl, Pb, Bi and Po, the cohesive energy is too high.", "A label such as S1 counts that element's sites, in the structure's order.", "Our list of phases has no other structure of this formula, so none was compared.", "Its two gaps alone don't show whether spin–orbit coupling has inverted the bands.", "Without spin–orbit coupling, the gap in r²SCAN+rVV10 of a compound of Pb, Bi or Po can be far wider than the real one, as it is in PbTe and Bi₂Te₃.", "With spin–orbit coupling a gap in r²SCAN+rVV10 is usually too narrow, unless the bands are inverted, so it needn't be nearer the real one than the gap without."], "caution": "Some of these results are doubtful; see the notes after them.", "values": {"formation_energy_eV_per_atom": -0.382, "energy_above_hull_meV_per_atom": 47, "cohesive_energy_eV_per_atom": 3.09, "band_gap_eV": 0.47, "gap_is_direct": false, "least_direct_gap_eV": 0.89, "density_g_per_cm3": 6.24, "volume_Å3_per_atom": 26.45, "magnetic_order": "none", "formation_energy_with_spin_orbit_eV_per_atom": -0.303, "band_gap_with_spin_orbit_eV": 0.15, "least_direct_gap_with_spin_orbit_eV": 0.52, "dimensions_of_bonding": 2, "is_polar": false, "nearest_neighbours_Å": {"Bi–S": 2.68, "Sb–S": 2.75, "Bi–I": 3.4}, "neighbours": {"Bi": "5 S (2 at 2.68, 1 at 2.72 and 2 at 3.16 Å) and 2 I at 3.40 Å [1 more S at 3.75 Å]", "Sb": "6 S at 2.75 Å [SbS₆ octahedron, angles 86 to 94°]", "S1": "2 Bi at 2.68 Å and 1 Sb at 2.75 Å", "S2": "3 Bi (1 at 2.72 and 2 at 3.16 Å) and 2 Sb at 2.75 Å", "I": "4 Bi at 3.40 Å"}, "shortest_distances_of_other_pairs_Å": {"Bi–Bi": 3.97, "Sb–Sb": 3.97, "Bi–Sb": 3.97}, "lowest_mixture_of_other_formulas": [{"formula": "BiSI", "space_group": "Pnma", "share_of_atoms": 0.375, "formation_energy_eV_per_atom": -0.501, "structure_is_from": "the Materials Project"}, {"formula": "Bi2S3", "space_group": "Pnma", "share_of_atoms": 0.312, "formation_energy_eV_per_atom": -0.454, "structure_is_from": "the Materials Project"}, {"formula": "Sb2S3", "space_group": "Pnma", "share_of_atoms": 0.312, "formation_energy_eV_per_atom": -0.319, "structure_is_from": "the Materials Project"}], "energy_above_that_mixture_meV_per_atom": 47}, "structure": {"cell": {"a": 12.906, "b": 3.971, "c": 9.054, "beta": 114.21}, "sites": [["Bi", "4i", 0.2152, 0, 0.7481], ["Sb", "2a", 0, 0, 0], ["S", "4i", 0.1665, 0, 0.3101], ["S", "4i", 0.3741, 0, 0.0593], ["I", "2d", 0, 0.5, 0.5]], "relaxed_in": "r²SCAN+rVV10", "before_relaxation": {"source": "a calculated one from the Alexandria database", "space_group": "C2/m", "cell": {"a": 13.17, "b": 3.966, "c": 9.958, "beta": 117.22}, "sites": [["Bi", "4i", 0.2084, 0, 0.7673], ["Sb", "2a", 0, 0, 0], ["S", "4i", 0.1774, 0, 0.2888], ["S", "4i", 0.3797, 0, 0.0611], ["I", "2d", 0, 0.5, 0.5]]}}, "notes_on_the_results": {"notes": ["DFT reaches this structure both by itself and after a learned potential has taken the relaxation's first steps. No distortion of lower symmetry was looked for, except any that an order of spins or orbitals brings, so the crystal may be unstable against one.", "With a gap as narrow as this crystal's, r²SCAN+rVV10 can put the wrong valley lowest, as it does in Ge.", "Through its 5 S and 2 I, Bi shares faces with 2 Bi, edges with 3 Bi and 3 Sb, and corners with 2 Bi and 2 Sb. Through its 6 S, Sb shares edges with 6 Bi and 2 Sb, and corners with 4 Bi.", "The strongest bonds, judged by their lengths, form layers, and the shortest contact between those is Bi–S at 3.16 Å.", "The formation energy is relative to rhombohedral Bi, rhombohedral Sb, orthorhombic S₈ and solid I₂.", "No moments survive from a start with parallel spins.", "The band gap is indirect, from a point near k = (0.02, 0.23, 0.49) to the zone-boundary point k = (1, 0, −0.5). The least direct gap lies at a point near k = (0.99, 0, −0.12). Here k is in the reciprocal axes of the conventional cell."]}, "run_times": {"relaxation_and_ground_state": ["The learned potential PET-MAD, first guess at the structure, which DFT may not use (8 atoms): 11 s on 4 vCPUs (AMD EPYC).", "r²SCAN+rVV10 single point, 3 runs (8 atoms): from 11 s (54 k-points) to 22 s (48 k-points, spin-polarised) on 4 vCPUs (Intel Xeon), summing to 52 s.", "r²SCAN+rVV10 relaxation, 3 runs (8 atoms): from 4 s (48 k-points, 6 steps) to 12 s (108 k-points, 9 steps) on 16 vCPUs, summing to 23 s.", "r²SCAN+rVV10 relaxation (8 atoms, 48 k-points, 8 steps): 32 s on 4 vCPUs (Intel Xeon).", "r²SCAN+rVV10 single point with band energies (8 atoms, 108 k-points, bands at 180 k-points): 4 s on 16 vCPUs (AMD EPYC).", "r²SCAN+rVV10 single point with band energies, 3 runs (8 atoms, 108 k-points): from 19 s (bands at 22 k-points) to 24 s (bands at 37 k-points) on 4 vCPUs (Intel Xeon), summing to 63 s.", "r²SCAN+rVV10+SOC single point with band energies, 2 runs (8 atoms, 54 k-points): 7 s (bands at 12 k-points) and 11 s (with a search for the band edges over many further k-points) on 16 vCPUs (Intel Xeon).", "Together these used 23 vCPU-minutes."]}}